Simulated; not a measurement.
{"material": "amorphous SiO₂/largely crystalline HfO₂ with an oxide layer of Pr, at 3.6×10¹⁴ cations/cm²", "family": "thinner and thicker dipole layers between amorphous silica and largely crystalline hafnia", "design": {"dopant": "Pr", "codopant": null, "share": 50, "cations": 4}, "added_cations_1e14_per_cm2": {"Pr": 3.63}, "method": "Learned potentials made this structure. NEP89 quenched the two films, and PET-MAD relaxed them, and then, with every mass set to 25 u, melted the middle of the stack at 5000 K, held it at 3200 K for 4.5 ps, cooled it to 1400 K in 9 ps and then to 100 K, and relaxed it. r²SCAN in our DFT code at 500 eV (PAW, Γ point, dipole correction) then relaxed it for up to 12 steps, towards 0.12 eV/Å. Atoms tagged 0 stayed where the potentials put them, and those tagged 2 moved as one body. The undoped stacks' and crystalline oxides' values were calculated beforehand in our DFT code, with the same PAW files. A threshold shift is the vacuum step of a blank, which is the same stack with a layer of HfO₂, less this stack's. The learned potential is poor for open 4f shells, so it melted La in place of Pr, and only the DFT relaxation tells the two apart. There Pr is trivalent, with its 4f electrons held in the core, so their levels are left out of the gap. The blank's layer has as many cations as this one. What HSE06 adds to the blank is taken from a blank with eight. No cell was tested for whether bonds still join the silica to the hafnia.", "check_against_measurements": "At this dose the method failed its check. With La, Al and Y, mean shifts from the blank were 0.165 V off, where predicting no shift gives 0.166, though the three came out in the measured order. From the stack with no layer, which wasn't the check's zero, they were 0.05 V off. The measured values were interpolated or scaled from other doses, and the other elements and quantities are unchecked at this one. No measured shift was compared for Pr.", "limits": "There is no silicon channel, gate metal or fixed charge, and the layer was put at the interface by hand. The potentials have no explicit long-range electrostatics. PET-MAD's energies favour large dipoles more than r²SCAN's do, so it probably exaggerates differences between layers. The slab's free faces can set its gap. The melt's height is fixed by an assumed volume for each oxide, which the added thickness mostly repeats.", "note": "This is one small glass. Its step scatters from glass to glass by 0.6 to 1.2 V, depending on the layer, so only the mean of many is a prediction. A state's shares are as our DFT code divides it among the atoms, and another division would give other shares.", "caution": "Some of these results are doubtful; see the notes after them.", "zero_of_the_shifts": "The blank only adds HfO₂ to HfO₂, which should shift nothing, yet its vacuum step lies 0.21 ± 0.05 V from that of the stack with no layer, for an unknown cause. So the zero of these shifts is unsure by about that much, and those from the blank were mostly more negative than the measured ones.", "threshold_shift_of_all_cells_V": {"mean": -0.309, "standard_error": 0.072, "cells": 127, "mean_from_the_stack_with_no_layer": -0.095}, "r2SCAN": {"vacuum_step_hafnia_less_silica_eV": -0.628, "slab_gap_eV": 4.409, "highest_filled_state_shares": {"Si": 0.0, "O": 0.94, "Hf": 0.04, "Pr": 0.02}, "lowest_empty_state_shares": {"Si": 0.05, "O": 0.43, "Hf": 0.03, "Pr": 0.49}, "threshold_shift_V": -0.439, "largest_force_left_eV_per_angstrom": 0.073, "dopants": {"Pr": {"effective_coordination_number": 5.28, "oxygen_bond_angstrom": 2.395, "share_of_its_oxygens_on_Si": 0.74, "share_of_its_oxygens_on_Hf": 0.58}}, "Si_O_Si_bridges": 39, "oxygens_on_one_Si": 18, "O_O_bonds": 0}, "structure_from_the_learned_potentials": {"cell_angstrom": [10.5, 10.5, 28.0], "elements": "Si Si Si O O Si O Si O O O O O Si O Si O Si O O O Si O O Si O O O O O Si Si Si O Si Si O Si O O O O Si O Si O O O O O Si Si O O O Si Si O O O Si O O Si O O O O O O O O Hf O O O Hf O O O O O O O O O O O Hf Hf O O O O Hf O Hf Hf Hf Hf Hf O O O O Hf O Hf O Hf Hf O O O O Hf O O Hf O Hf Hf Hf O O Hf Hf O Hf Hf O O O O Hf O O O O O O O O O O O Pr Pr O O O Pr Pr O", "tags": "1000001001111010101000100000111111001100000110100011111111101111011010001222122122122221111112211121212112121222112111222112211122122121112212211111111111", "positions_angstrom": [[3.174, 8.813, 13.87], [4.351, 6.326, 8.852], [2.448, 8.462, 8.003], [2.838, 4.144, 6.163], [7.627, 9.33, 5.305], [5.653, 1.527, 7.752], [5.188, 0.724, 9.08], [7.677, 0.293, 5.999], [6.146, 0.677, 6.433], [3.065, 7.853, 12.526], [6.449, 5.081, 11.978], [4.062, 6.418, 10.456], [8.188, 9.37, 16.214], [7.079, 5.138, 6.105], [9.708, 1.901, 12.289], [1.261, 4.443, 6.412], [0.226, 3.261, 10.271], [0.442, 7.311, 6.353], [6.896, 7.274, 14.713], [1.574, 8.473, 6.619], [0.241, 3.421, 5.611], [9.214, 2.897, 5.928], [8.954, 5.824, 12.338], [8.537, 1.519, 5.269], [8.112, 7.9, 5.935], [5.745, 7.101, 8.693], [7.882, 7.853, 7.556], [10.353, 6.924, 7.804], [7.291, 3.59, 16.788], [1.748, 1.224, 12.71], [0.15, 7.335, 9.432], [9.432, 2.526, 10.81], [7.898, 5.133, 11.306], [0.578, 5.901, 10.11], [7.291, 6.694, 8.545], [4.309, 4.074, 6.841], [3.192, 0.563, 10.714], [0.458, 1.992, 13.326], [3.362, 9.729, 8.351], [4.557, 2.524, 7.154], [8.149, 4.062, 5.544], [8.451, 0.153, 7.417], [8.473, 1.536, 8.286], [9.618, 8.078, 10.434], [4.093, 10.212, 9.694], [7.405, 5.312, 7.697], [1.456, 8.322, 9.28], [3.285, 7.091, 7.917], [7.002, 2.208, 8.355], [9.685, 7.836, 5.501], [8.146, 7.799, 15.665], [7.581, 3.387, 15.189], [7.789, 6.253, 10.044], [5.671, 7.473, 12.426], [2.6, 4.101, 10.171], [1.332, 0.074, 15.368], [3.267, 0.87, 12.304], [8.988, 1.32, 9.809], [9.354, 7.67, 14.496], [4.376, 4.826, 8.276], [4.366, 7.67, 11.522], [8.232, 3.624, 10.831], [6.354, 3.954, 14.341], [1.147, 4.44, 9.644], [0.984, 4.418, 8.032], [4.652, 8.96, 10.542], [3.824, 10.163, 13.227], [9.368, 2.627, 7.526], [10.418, 1.099, 19.084], [7.318, 6.586, 5.371], [1.026, 5.926, 5.775], [5.529, 4.662, 5.916], [1.144, 10.034, 18.664], [3.808, 6.423, 20.909], [6.295, 1.176, 22.668], [3.808, 9.922, 20.911], [6.354, 2.973, 18.522], [6.337, 6.423, 20.711], [1.09, 6.419, 20.732], [5.425, 6.454, 17.243], [6.294, 4.674, 22.665], [3.496, 1.169, 22.729], [2.819, 6.722, 17.549], [8.735, 8.17, 22.731], [1.05, 4.669, 22.688], [6.295, 8.179, 22.661], [9.064, 2.916, 20.917], [9.965, 2.755, 17.138], [6.634, 9.878, 18.625], [4.249, 8.11, 17.09], [0.248, 5.792, 16.727], [10.325, 4.666, 19.023], [7.697, 4.765, 18.84], [6.337, 9.93, 20.707], [2.347, 6.42, 22.312], [2.863, 9.504, 17.721], [1.126, 6.289, 18.545], [1.142, 2.96, 18.454], [10.182, 1.167, 21.212], [9.002, 0.908, 16.568], [7.588, 9.921, 22.296], [5.333, 9.938, 17.025], [1.091, 9.921, 20.731], [4.186, 5.165, 15.467], [2.291, 3.511, 16.765], [2.346, 2.918, 22.311], [0.397, 10.31, 16.696], [10.179, 4.667, 21.214], [0.371, 8.167, 18.981], [7.588, 6.42, 22.298], [2.346, 9.92, 22.312], [9.064, 9.918, 20.915], [1.697, 9.237, 14.488], [8.205, 6.651, 16.896], [6.339, 2.919, 20.709], [3.918, 0.913, 17.427], [0.162, 1.005, 14.626], [5.25, 1.149, 19.074], [7.587, 2.917, 22.298], [3.495, 8.17, 22.728], [4.926, 4.672, 21.192], [5.514, 5.797, 13.971], [6.816, 6.617, 18.656], [1.092, 2.914, 20.729], [3.81, 2.921, 20.913], [9.069, 4.679, 17.313], [3.807, 4.823, 17.487], [4.797, 2.763, 17.106], [4.925, 8.174, 21.19], [4.927, 1.172, 21.192], [4.208, 2.126, 12.595], [1.051, 8.171, 22.689], [8.734, 4.667, 22.729], [7.783, 8.331, 18.886], [10.18, 8.17, 21.214], [5.116, 4.531, 19.049], [7.659, 1.105, 18.037], [2.344, 4.644, 18.951], [1.051, 1.172, 22.689], [8.737, 1.166, 22.73], [8.881, 4.404, 15.108], [9.065, 6.419, 20.919], [3.494, 4.671, 22.727], [5.189, 8.243, 19.044], [3.994, 4.945, 12.95], [0.927, 3.464, 13.768], [0.094, 5.667, 14.369], [3.327, 3.253, 14.612], [8.029, 1.83, 15.086], [4.014, 8.109, 15.035], [2.702, 0.901, 15.668], [8.264, 7.988, 12.317], [4.586, 3.85, 11.085], [2.404, 1.34, 18.641]]}, "structure_after_r2SCAN": {"cell_angstrom": [10.5, 10.5, 28.0], "elements": "Si Si Si O O Si O Si O O O O O Si O Si O Si O O O Si O O Si O O O O O Si Si Si O Si Si O Si O O O O Si O Si O O O O O Si Si O O O Si Si O O O Si O O Si O O O O O O O O Hf O O O Hf O O O O O O O O O O O Hf Hf O O O O Hf O Hf Hf Hf Hf Hf O O O O Hf O Hf O Hf Hf O O O O Hf O O Hf O Hf Hf Hf O O Hf Hf O Hf Hf O O O O Hf O O O O O O O O O O O Pr Pr O O O Pr Pr O", "tags": "1000001001111010101000100000111111001100000110100011111111101111011010001222122122122221111112211121212112121222112111222112211122122121112212211111111111", "positions_angstrom": [[3.104, 8.837, 13.72], [4.351, 6.326, 8.852], [2.448, 8.462, 8.003], [2.838, 4.144, 6.163], [7.627, 9.33, 5.305], [5.653, 1.527, 7.752], [5.225, 0.703, 9.072], [7.677, 0.293, 5.999], [6.146, 0.677, 6.433], [2.94, 7.887, 12.381], [6.457, 5.186, 11.974], [4.027, 6.405, 10.435], [8.171, 9.408, 16.042], [7.079, 5.138, 6.105], [9.647, 2.062, 12.277], [1.261, 4.443, 6.412], [0.14, 3.376, 10.264], [0.442, 7.311, 6.353], [6.916, 7.337, 14.538], [1.574, 8.473, 6.619], [0.241, 3.421, 5.611], [9.214, 2.897, 5.928], [9.006, 5.743, 12.247], [8.537, 1.519, 5.269], [8.112, 7.9, 5.935], [5.745, 7.101, 8.693], [7.882, 7.853, 7.556], [10.353, 6.924, 7.804], [7.264, 3.594, 16.596], [1.66, 1.211, 12.535], [0.156, 7.354, 9.429], [9.374, 2.588, 10.772], [7.881, 5.12, 11.268], [0.674, 5.949, 10.1], [7.291, 6.694, 8.545], [4.309, 4.074, 6.841], [3.159, 0.581, 10.614], [0.459, 2.045, 13.225], [3.362, 9.729, 8.351], [4.557, 2.524, 7.154], [8.149, 4.062, 5.544], [8.451, 0.153, 7.417], [8.473, 1.536, 8.286], [9.582, 8.06, 10.387], [4.102, 10.215, 9.666], [7.405, 5.312, 7.697], [1.451, 8.354, 9.271], [3.285, 7.091, 7.917], [7.002, 2.208, 8.355], [9.685, 7.836, 5.501], [8.164, 7.84, 15.508], [7.494, 3.395, 14.99], [7.79, 6.238, 10.022], [5.554, 7.504, 12.412], [2.593, 4.034, 10.139], [1.281, 0.104, 15.208], [3.199, 0.898, 12.194], [9.003, 1.337, 9.8], [9.36, 7.699, 14.345], [4.376, 4.826, 8.276], [4.289, 7.684, 11.465], [8.098, 3.601, 10.755], [6.185, 3.977, 14.266], [1.161, 4.464, 9.638], [0.984, 4.418, 8.032], [4.647, 8.956, 10.498], [3.774, 10.186, 13.101], [9.368, 2.627, 7.526], [10.357, 1.125, 18.849], [7.318, 6.586, 5.371], [1.026, 5.926, 5.775], [5.529, 4.662, 5.916], [1.097, 10.058, 18.454], [3.762, 6.455, 20.68], [6.249, 1.208, 22.439], [3.762, 9.954, 20.682], [6.309, 2.994, 18.292], [6.291, 6.455, 20.482], [1.044, 6.451, 20.503], [5.418, 6.503, 16.978], [6.248, 4.706, 22.436], [3.449, 1.201, 22.5], [2.778, 6.773, 17.412], [8.689, 8.202, 22.502], [1.003, 4.701, 22.459], [6.249, 8.211, 22.432], [9.018, 2.948, 20.688], [9.929, 2.779, 16.912], [6.586, 9.914, 18.396], [4.203, 8.142, 16.908], [0.217, 5.792, 16.504], [10.263, 4.694, 18.798], [7.651, 4.785, 18.624], [6.291, 9.962, 20.478], [2.3, 6.452, 22.083], [2.802, 9.54, 17.489], [1.047, 6.333, 18.321], [1.081, 2.97, 18.257], [10.136, 1.2, 20.982], [8.959, 0.954, 16.368], [7.542, 9.953, 22.067], [5.27, 9.97, 16.806], [1.045, 9.953, 20.502], [3.998, 5.257, 15.351], [2.268, 3.464, 16.642], [2.3, 2.95, 22.082], [0.342, 10.326, 16.516], [10.133, 4.699, 20.985], [0.302, 8.197, 18.768], [7.541, 6.452, 22.069], [2.3, 9.952, 22.083], [9.018, 9.95, 20.686], [1.646, 9.26, 14.352], [8.195, 6.679, 16.712], [6.293, 2.951, 20.48], [3.856, 0.947, 17.244], [0.107, 1.036, 14.481], [5.192, 1.18, 18.85], [7.541, 2.949, 22.068], [3.449, 8.202, 22.499], [4.88, 4.704, 20.963], [5.396, 5.896, 13.962], [6.775, 6.637, 18.432], [1.046, 2.946, 20.5], [3.764, 2.953, 20.684], [9.022, 4.691, 17.097], [3.704, 4.856, 17.344], [4.767, 2.774, 16.85], [4.879, 8.206, 20.961], [4.881, 1.204, 20.962], [4.143, 2.152, 12.488], [1.005, 8.203, 22.46], [8.687, 4.699, 22.5], [7.717, 8.362, 18.669], [10.134, 8.202, 20.985], [5.076, 4.57, 18.82], [7.6, 1.146, 17.832], [2.26, 4.691, 18.774], [1.005, 1.204, 22.46], [8.691, 1.198, 22.501], [8.792, 4.407, 14.881], [9.019, 6.452, 20.69], [3.448, 4.704, 22.498], [5.135, 8.269, 18.817], [3.95, 5.023, 12.876], [1.032, 3.471, 13.684], [0.062, 5.629, 14.16], [3.393, 3.246, 14.525], [7.942, 1.84, 14.879], [3.97, 8.076, 14.834], [2.646, 0.945, 15.468], [8.137, 7.902, 12.297], [4.595, 3.919, 11.078], [2.352, 1.345, 18.474]]}, "notes_on_the_results": {"known_limit": "Where our DFT code holds a lanthanide's 4f shell in the core, it uses pslibrary's PAW files with an added f projector. That projector was set by agreement with VASP, so a repeat in VASP isn't wholly independent. "}, "run_times": ["melt and quench of 2 cells with the learned potential PET-MAD, 64 runs (154 atoms): 2,975 to 7,373 s each on 4 vCPUs (AMD EPYC, Intel Xeon).", "r²SCAN relaxation in our DFT code, 128 runs (154 atoms): 126 to 710 s each on 16 vCPUs (AMD EPYC, Intel Xeon).", "HSE06 single point in our DFT code, 4 runs (154 atoms): 412 to 942 s each on 16 vCPUs (AMD EPYC, Intel Xeon)."]}